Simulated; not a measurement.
{"formula": "Cs2SnBr6", "space_group": "Fm-3m", "property": "relaxed structure and ground state", "method": {"name": "r²SCANh", "program": "dft", "in_general": "The crystal is relaxed with density functional theory in a plane-wave PAW code, using r²SCANh, a hybrid of r²SCAN with a tenth of exact exchange, with spin. DFT starts from a learned potential's guess (PET-MAD or PET-OMat) where that lies near the starting structure, and from the starting structure too where the guess goes far. A few collinear magnetic orders are tried wherever a moment survives, and the relaxation keeps the starting symmetry unless such an order lowers it. All this is at 0 K, for perfectly ordered crystals, without zero-point energy, spin–orbit coupling, a Hubbard U or long-range dispersion forces. Here r²SCAN relaxes each crystal first and searches its magnetic orders. r²SCANh then relaxes it again on a coarser k-mesh, and its energy is corrected to the usual mesh by the change that r²SCAN shows between the two. That leaves an error of about 2 meV per atom in an insulator, and up to 20 in a metal. Where both functionals give a crystal no moments and a gap of over 0.15 eV, and r²SCAN shows that the coarser mesh displaces its structure, that is corrected in the same way."}, "structure": {"cell": {"a": 10.974}, "sites": [["Cs", "8c", 0.25, 0.25, 0.25], ["Sn", "4a", 0, 0, 0], ["Br", "24e", 0.2388, 0, 0]], "relaxed_in": "r²SCANh", "starting_structure": "a calculated one from the Materials Project", "before_relaxation": {"space_group": "Fm-3m", "cell": {"a": 10.986}, "sites": [["Cs", "8c", 0.25, 0.25, 0.25], ["Sn", "4a", 0, 0, 0], ["Br", "24e", 0.2394, 0, 0]]}}, "values": {"volume_Å3_per_atom": 36.71, "density_g_per_cm3": 4.34, "formation_energy_eV_per_atom": -1.471, "band_gap_eV": 2.53, "least_direct_gap_eV": 2.53, "magnetic_order": "none"}, "notes_on_the_results": {"notes": ["Relaxed Cs₂SnBr₆: space group Fm-3m, 9 atoms in the primitive cell, 36.71 Å³ per atom, 4.34 g/cm³", "Neighbours: Cs has 12 Br at 3.88 Å [CsBr₁₂ cuboctahedron]. Sn has 6 Br at 2.62 Å [SnBr₆ octahedron]. Br has 1 Sn at 2.62 Å and 4 Cs at 3.88 Å.", "Formation energy: −1.471 eV per atom, from bcc Cs (space group Im-3m), grey Sn (space group Fd-3m) and solid Br₂ (space group Cmce).", "Magnetism: no moments.", "r²SCAN had relaxed the crystal to 36.84 Å³ per atom.", "Band gap (r²SCANh): 2.53 eV, direct, at Γ. On this structure r²SCAN's gap is 1.89 eV, and direct."]}, "run_times": {"this_calculation": ["r²SCAN single point, 3 runs (9 atoms): from 5 s (16 k-points) to 6 s (5×5×5 k-mesh) on 4 vCPUs, summing to 17 s.", "r²SCAN relaxation (9 atoms, 3×3×3 k-mesh, 5 steps): 7 s on 4 vCPUs (Intel Xeon 6975P-C).", "r²SCAN relaxation (9 atoms, 5×5×5 k-mesh, 2 steps): 3 s on one H100 GPU.", "r²SCANh relaxation (9 atoms, 16 k-points, 4 steps): 23 s on 16 vCPUs (AMD EPYC).", "r²SCAN single point with band energies, 2 runs (9 atoms, 3×3×3 k-mesh): 4 s (bands at 2 k-points) and 5 s (bands at 20 k-points) on 4 vCPUs (AMD EPYC).", "r²SCANh single point (9 atoms, 3×3×3 k-mesh): 10 s on 16 vCPUs (AMD EPYC).", "Together these used 11 vCPU-minutes and 3 s of an H100."]}}